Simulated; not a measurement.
{"formula": "K2LiGdCl6", "space_group": "Fm-3m", "property": "refractive index and optical absorption", "method": {"name": "r²SCAN+rVV10 by independent particles, moved to HSE06's gap, without excitons, local fields, phonons or spin–orbit coupling", "program": "dft", "known_error": "We have no test on magnets, and in our tests on 54 other crystals with direct gaps over 1.2 eV, it missed the refractive index measured below the gap by 3% on average."}, "notes": ["In a magnet one shift for all transitions is crude, and those within an ion's own shell, which colour many such crystals, are missing. r²SCAN+rVV10 misplaces the f levels of Gd, so the transitions from or to them are unreliable.", "The onsets rest on HSE06's gap, which is too narrow in such halides, and leave out excitons, which lower a real edge and so take back part of that error. In our tests on five, that gap lay from 1.5 eV under the measured edge of absorption to 0.3 above it.", "The remaining notes are on the crystal's structure and ground state.", "The gap of a halide in r²SCAN+rVV10 is typically 25 to 35% too narrow, by our tests.", "r²SCAN+rVV10 can choose the wrong magnetic order, or give one to a crystal that really has none."], "caution": "The crystal's structure or ground state is in some doubt; see the notes after the results.", "values": {"refractive_index_at_long_wavelengths": 1.64, "electronic_permittivity": 2.69, "refractive_index_at_589_nm": 1.66, "abbe_number": 51, "onset_of_direct_absorption_at_1_per_μm_eV": 6.25, "onset_above_band_gap_eV": 0.08, "onset_of_direct_absorption_at_10_per_μm_eV": 7.38, "direct_absorption_at_589_nm_per_μm": 0, "efficiency_of_an_ideal_solar_cell_0.5_μm_thick_by_direct_absorption_percent": 0.0}, "structure": {"cell": {"a": 10.24}, "sites": [["K", "8c", 0.25, 0.25, 0.25], ["Li", "4a", 0, 0, 0], ["Gd", "4b", 0.5, 0.5, 0.5], ["Cl", "24e", 0.2432, 0, 0]], "relaxed_in": "r²SCAN+rVV10", "starting_structure": "a calculated one from the Alexandria database"}, "ground_state": {"method": "r²SCAN+rVV10", "program": "dft", "energy_above_hull_meV_per_atom": 62, "magnetic_order": "ferromagnetic", "kind_of_order_is_decided_in_this_method": false}, "notes_on_the_results": {"notes": ["Every transition is moved up by 1.84 eV, which makes the least direct gap 6.16 eV, as in HSE06. That is also its band gap.", "The transition across r²SCAN+rVV10's least direct gap, at Γ, is forbidden or nearly so: its Kane energy 2|p|²/m is under 0.01 eV. The first transition at that point whose mean Kane energy is 1 eV or more lies 1.16 eV higher.", "Up to 13 eV, the mean ε₂, smoothed by 0.1 eV, has 6 peaks, of which the lowest in energy and the most prominent are 0.28 at 6.5 eV, 3.1 at 8.6 eV, 5.1 at 11.3 eV and 3.1 at 12.4 eV.", "The remaining notes are on the crystal's structure and ground state.", "The magnetic order is undecided, since the lowest states are too close to rank with confidence. The spins lie 7.2 Å or more apart and hardly couple, so they would be paramagnetic at all but the lowest temperatures."]}, "run_times": {"this_property": ["HSE06 single point with band energies (10 atoms, 3×3×3 k-mesh, bands at 3 k-points, spin-polarised): 28 s on 16 vCPUs (Intel Xeon).", "r²SCAN+rVV10 single point with independent-particle optics (10 atoms, 6×6×6 k-mesh, 105 bands, k·p interpolation between the k-points, spin-polarised): 87 s on 4 vCPUs (Intel Xeon).", "r²SCAN+rVV10 single point with independent-particle optics (10 atoms, 6×6×6 k-mesh, 1 k-point for the optics, 37 empty bands, spin-polarised): 96 s on 4 vCPUs (Intel Xeon).", "Together these used 20 vCPU-minutes."]}}